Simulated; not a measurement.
{"formula": "CrMnP2", "space_group": "Pmn2_1", "property": "orbital make-up of the electronic states", "method": {"name": "r²SCAN, with Löwdin's projections of the states", "program": "our DFT code", "known_error": "In our tests on 61 crystals, our DFT code and VASP agreed within 0.05 eV on a centre and 1 point on a share nine times in ten, but another choice of orbitals often changes a share by 10 to 60% of itself, and typically moves a centre by 0.1 eV, or by 0.3 for an early metal's d and 0.7 for a metal's p."}, "notes": ["Our DFT code projects the states on free atoms' orbitals, made orthogonal by Löwdin's method, and our own script averages over energy, so counts and shares are approximate.", "A shell's centre is the mean energy of the middle 80% of its filled states, over all its element's atoms, and its marks are the means around their 10% and 90% points. Its count includes its share of the bonds, so a formally empty shell has one too.", "Energies are from the Fermi level, and states are counted down to −12 eV, or −17 for Cr 3d and P 3p. A shell may have gaps between its marks, so its centre is a mean and needn't be a level. Weight in a distant band can pull a mark far out, and the centre too.", "Densities of states are of both spins, and are converged to about 5%, except beside narrow peaks and in dips. Those at the Fermi level are averaged over about 0.1 eV, so beside a steep edge they take in its tail.", "The rest of the states lies in shells that aren't named, such as most elements' outer s, or in no orbital, as between the atoms. Most metals' empty p shells aren't projected on, so their neighbours' counts and shares take in part of that weight.", "The remaining notes are on the crystal's structure and ground state.", "r²SCAN puts the magnetic metals Cr, Fe and Co too low in energy beside many of their compounds, so one that has been made can seem unstable, most of all where that element is among its competing phases.", "r²SCAN can give a metal moments that are too large, or that the real one lacks, and can choose the wrong order."], "caution": "The crystal's structure or ground state is in some doubt; see the notes after the results.", "structure": {"cell": {"a": 3.459, "b": 5.387, "c": 5.982}, "sites": [["Cr", "2a", 0, 0.238, 0], ["Mn", "2a", 0, 0.7367, 0.0882], ["P", "2a", 0, 0.0426, 0.3715], ["P", "2a", 0, 0.5531, 0.7183]], "relaxed_in": "r²SCAN", "starting_structure": "a calculated one from the Open Quantum Materials Database"}, "values": {"filled_shells": {"Cr 3d": {"electrons_per_atom": 5.1, "centre_eV": -2.61, "lower_mark_eV": -6.1, "upper_mark_eV": -0.9}, "Mn 3d": {"electrons_per_atom": 5.6, "centre_eV": -3.34, "lower_mark_eV": -5.4, "upper_mark_eV": -1.2}, "P 3p": {"electrons_per_atom": 3.8, "centre_eV": -4.2, "lower_mark_eV": -6.7, "upper_mark_eV": -1.6}}, "states_at_the_fermi_level_per_eV_per_atom": 0.25, "mean_states_per_eV_per_atom_in_ranges_from_the_fermi_level": {"−1.5 to 0 eV": 0.5, "−0.3 to 0 eV": 0.31, "0 to 0.3 eV": 0.35, "0 to 1.5 eV": 0.66}, "shares_at_the_fermi_level_percent": {"Cr 3d": 40, "P 3p": 25, "Mn 3d": 24, "the rest": 10}, "states_at_the_fermi_level_per_eV_per_atom_of_its_element": {"Cr 3d": 0.4, "Mn 3d": 0.24, "P 3p": 0.13}}, "ground_state": {"method": "r²SCAN", "program": "our DFT code", "energy_above_hull_meV_per_atom": 13, "magnetic_order": "ferrimagnetic"}, "notes_on_the_results": {"notes": ["Within 1.5 eV of the Fermi level the density of states, per eV and atom and averaged over about 0.1 eV, is highest (0.94) at +0.65 eV. It stays above half of that from +0.23 to +1.03 eV. Within 1.5 eV of the Fermi level it is lowest (0.24) at +0.05 eV.", "The remaining notes are on the crystal's structure and ground state.", "Another structure of this formula, one from the Materials Project in space group Pmc2_1, lies 7 meV per atom below the crystal."]}, "run_times": {"this_property": ["Our DFT code, r²SCAN single point with density of states (8 atoms, 420 k-points, 2,508-point k-mesh for the density of states, spin-polarised): 68 s on 16 vCPUs (AMD EPYC)."]}}